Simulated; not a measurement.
{"film": "amorphous GeSe₂", "guest": "Sn", "method": "Plane-wave PAW DFT in our DFT code, at Γ, in fixed periodic cells with one added atom of the guest. Many starts were proposed by a learned potential, and r²SCAN found every structure here, with a cutoff of 330 eV, coarse grids and a held total spin. Energies are single points at those structures, with a free spin and the program's search for lower electronic states, in r²SCAN, r²SCAN+rVV10 and PBEsol at 570 eV, and in HSE06 and DD-PBE0 at 510 eV. (The cutoffs are smooth, and the program's warnings quote their upper ends, 10% higher.) Another method may prefer another site, spin or path than r²SCAN's. DD-PBE0 is PBE0 with 1/ε∞ of exact exchange, here 0.18. A full shell with a wide gap was tested for a magnetic state only in r²SCAN. There is no spin–orbit coupling, and no thermal or zero-point term. A cell's highest filled and lowest empty Kohn–Sham levels are given where they lie at the guest, shifted for its images, which can put them outside the gap.", "cells": "The film is modelled by 6 periodic cells, with no surface, which were chosen from 10 for a low energy and a wide gap. First a learned NEP potential quenched them from the melt at a median rate of about 0.5 K/ps under 0.3 GPa, and the learned PET-MAD-S 1.6 annealed those. r²SCAN, in an earlier build of our DFT code, then aged each by keeping whichever of over 100 local disturbances lowered it, and r²SCAN+rVV10 relaxed it to zero stress. This record uses 3 of them. ", "check_against_measurements": "We found no measured energy of solution or charge level to check these against. In As₂Se₃, cells with Cu, Ag or Au are stablest at −1 at mid-gap, while tracers of all three drift as about +1 in the real glass. In HSE06, +1 lies under 0.1 eV higher (4% of the gap or less). The guest's Bader charge is nearly the same at both, so the glass holds the two further electrons. Ten ions' bonds in silica, two silicate glasses and As₂Se₃ were a mean of 3.7% from those in X-ray absorption, and mostly too long, which missed our mark of 3%. The measured ions have compensating charges nearby, which these lack, and six are in a glass of another composition.", "known_errors": "Cells scatter by a median 0.14 eV, and in 10 trials another seed's first search moved the stablest energy by a mean of 0.15 eV (each about 6% of a typical one), and at worst by 0.65 eV. In cells four times as large, 9 energies at charge +1 moved by a mean of 0.02 eV (about 1%), 16 at +2 by 0.10 eV (2%), and 10 at higher charges by 0.25 eV (5%), and at worst by 0.53 eV. About a tenth of charged sites have a potential that is centred away from the guest, and can be further off. VASP's r²SCAN, at the same structures, differed from 21 energies of solution by a mean of 0.04 eV (1.5%). A search twice as hard found a site over 0.1 eV lower for 16 of 81 charges, and ended that much higher for 3. Real films have rarer and deeper sites, and other defects, than a few small cells do, and their density may differ.", "film_alone": {"atoms_in_a_cell": {"Ge": 34, "Se": 68}, "density_g_per_cm3": 4.15, "r²SCAN_permittivity_at_Γ_as_a_median_of_three_cells": {"static": 7.86, "optical": 5.7}, "flaws_summed_over_these_cells": {"Ge with 2 bonds": 5, "Ge with 3 bonds": 3, "Se with 3 bonds": 4, "Se with 1 bonds": 1}}, "definitions": "An energy of solution is that of moving one atom from its own crystal (white (β) Sn, relaxed in each semilocal method on a dense mesh), or from the vacuum, to the lowest site found in a cell. Any electrons go to or from the middle of that method's gap. A real contact sets another Fermi level, and each eV higher adds the charge × 1 eV, so a negative energy needn't mean that the metal dissolves. A charge is the whole cell's, and needn't be the guest's oxidation state. Its images are corrected by Kumagai and Oba's scheme. Charges from 0 to +4 were tried. A learned potential relaxed over 100 starts in a cell, in its voids and its bonds, and at each charge r²SCAN relaxed the lowest few and some others. The guest replaces no atom, so a slow reaction with the film could end lower. A charge has values only if r²SCAN leaves no loose electron, hole or spin in the film in at least half of the cells, though the film's own bonds may take up or give a pair of electrons. A level under 0 or over the gap lies in a band. Two of the film's atoms count as bonded up to 0.33 Å over their covalent radii's sum, unless both are Si, Ge, B or P and they share two or more N, O or C neighbours. A bond is listed as broken or made only if their distance also changes by over 0.5 Å, and a metal's contacts with metals, Si or Ge aren't listed.", "stablest_charge_at_mid-gap": {"r²SCAN": "0", "r²SCAN+rVV10": "0", "PBEsol": "0", "HSE06": "0", "DD-PBE0": "0"}, "its_mean_energy_of_solution_eV": {"from_its_crystal": {"r²SCAN": -0.63, "r²SCAN+rVV10": -0.72, "PBEsol": -0.54}, "from_the_free_atom": {"r²SCAN": -3.75, "r²SCAN+rVV10": -4.11, "PBEsol": -4.11, "HSE06": -3.57, "DD-PBE0": -3.57}}, "references'_moments_μB": {"the_free_atom": 2.0}, "methods_agree_on": {"the_stablest_charge": true, "the_sign_from_its_crystal": true, "the_sign_from_the_free_atom": true}, "by_charge": {"0": {"mean_from_its_crystal_eV": {"r²SCAN": -0.63, "r²SCAN+rVV10": -0.72, "PBEsol": -0.54}, "mean_from_the_free_atom_eV": {"r²SCAN": -3.75, "r²SCAN+rVV10": -4.11, "PBEsol": -4.11, "HSE06": -3.57, "DD-PBE0": -3.57}, "r²SCAN_lowest_sites": {"cell 1": {"from_its_crystal_eV": -0.4, "film's_bonds_changed": {"broken": {"Se–Se": 1}}, "neighbours_Å": "Se 2.67, Se 2.77, Se 3.00, Se 3.14", "guest's_Bader_charge_e": 0.91, "cell's_moment_μB": 0, "highest_filled_level": {"share_on_the_guest": 0.01}, "atoms_within_3.6_Å_of_the_guest_xyz": "Se 0.92 -2.19 1.22; Se 1.36 1.40 1.97; Se 2.61 0.08 -1.47; Se -2.67 -0.81 1.45; Ge -0.81 -1.67 2.69; Ge 1.33 1.80 -2.59; Se 0.45 3.28 -0.95; Ge 3.26 1.05 0.68; Se -0.52 0.51 -3.45"}, "cell 2": {"from_its_crystal_eV": -0.61, "film's_bonds_changed": {"broken": {"Se–Se": 1}}, "neighbours_Å": "Se 2.69, Se 2.79, Se 2.91", "guest's_Bader_charge_e": 0.94, "cell's_moment_μB": 0, "atoms_within_3.6_Å_of_the_guest_xyz": "Se 2.16 0.27 1.58; Se -1.50 -1.20 2.02; Se 0.91 -2.71 -0.53; Se -0.85 -1.22 -2.97; Ge -0.23 -3.09 1.49"}, "cell 3": {"from_its_crystal_eV": -0.86, "film's_bonds_changed": {"broken": {"Ge–Se": 2, "Se–Se": 1}, "made": {"Ge–Se": 2}}, "neighbours_Å": "Se 2.63, Se 2.69, Se 2.85", "guest's_Bader_charge_e": 0.94, "cell's_moment_μB": 0, "atoms_within_3.6_Å_of_the_guest_xyz": "Se -0.65 1.26 2.21; Se -2.49 -0.39 -0.92; Se -0.01 -2.68 0.99; Se 0.67 2.96 -1.10; Ge -2.09 -2.56 -0.24; Se 1.99 -0.66 -2.84"}}}, "+2": {"mean_from_its_crystal_eV": {"r²SCAN": 0.46, "r²SCAN+rVV10": 0.35, "PBEsol": 0.18}, "mean_from_the_free_atom_eV": {"r²SCAN": -2.67, "r²SCAN+rVV10": -3.03, "PBEsol": -3.38, "HSE06": -2.57, "DD-PBE0": -2.6}, "r²SCAN_lowest_sites": {"cell 1": {"from_its_crystal_eV": 0.46, "charge_correction_in_that_eV": 0.66, "film's_bonds_changed": "none", "neighbours_Å": "Se 2.80, Se 2.83, Se 2.95", "guest's_Bader_charge_e": 0.98, "cell's_moment_μB": 0, "atoms_within_3.6_Å_of_the_guest_xyz": "Se -2.31 0.66 1.44; Se 1.28 0.02 2.52; Se 0.95 2.34 1.52; Se -1.05 -3.20 0.38; Ge -0.97 0.24 3.40"}, "cell 2": {"from_its_crystal_eV": 0.86, "charge_correction_in_that_eV": 0.65, "film's_bonds_changed": "none", "neighbours_Å": "Se 2.78, Se 2.82, Se 2.83", "guest's_Bader_charge_e": 0.96, "cell's_moment_μB": 0, "atoms_within_3.6_Å_of_the_guest_xyz": "Se -1.84 1.50 1.45; Se 1.24 -1.02 2.32; Se -1.80 -2.17 -0.19; Se 0.86 1.68 -2.76; Se 1.87 2.18 2.11"}, "cell 3": {"from_its_crystal_eV": 0.06, "charge_correction_in_that_eV": 0.63, "film's_bonds_changed": {"broken": {"Se–Se": 1}}, "neighbours_Å": "Se 2.54, Se 2.55, Se 2.56, Se 2.83, Se 3.06", "guest's_Bader_charge_e": 1.29, "cell's_moment_μB": 0, "lowest_empty_level": {"share_on_the_guest": 0.14}, "atoms_within_3.6_Å_of_the_guest_xyz": "Se 2.10 1.35 -0.46; Se -1.80 -0.72 -1.65; Se -0.97 -0.21 2.36; Se 1.37 -2.40 -0.61; Se -1.46 2.68 -0.18; Ge -1.68 2.03 2.13; Ge -0.70 -2.82 -1.78"}}}, "+4": {"mean_from_its_crystal_eV": {"r²SCAN": 2.71, "r²SCAN+rVV10": 2.6, "PBEsol": 2.24}, "mean_from_the_free_atom_eV": {"r²SCAN": -0.42, "r²SCAN+rVV10": -0.79, "PBEsol": -1.33, "HSE06": -0.43, "DD-PBE0": -0.46}, "r²SCAN_lowest_sites": {"cell 1": {"from_its_crystal_eV": 2.82, "charge_correction_in_that_eV": 2.36, "film's_bonds_changed": {"broken": {"Ge–Se": 1}, "made": {"Ge–Se": 2}}, "neighbours_Å": "Se 2.83, Se 2.90, Se 2.94", "guest's_Bader_charge_e": 1.0, "cell's_moment_μB": 0, "atoms_within_3.6_Å_of_the_guest_xyz": "Se 0.66 2.09 1.80; Se -2.45 0.41 1.48; Se 1.07 -0.21 2.73; Se 2.60 1.64 -1.26; Se -1.07 1.99 -2.51"}, "cell 2": {"from_its_crystal_eV": 3.01, "charge_correction_in_that_eV": 1.78, "film's_bonds_changed": {"broken": {"Se–Se": 1}, "made": {"Ge–Se": 1, "Se–Se": 1}}, "neighbours_Å": "Se 2.66, Se 2.90, Se 3.01, Se 3.17", "guest's_Bader_charge_e": 0.97, "cell's_moment_μB": 0, "atoms_within_3.6_Å_of_the_guest_xyz": "Se 1.63 -1.24 1.70; Se -1.42 -2.40 0.77; Se -0.65 1.41 2.58; Se 1.09 -1.96 -2.24; Se 2.90 0.55 -1.62; Ge 3.46 -0.71 0.37"}, "cell 3": {"from_its_crystal_eV": 2.3, "charge_correction_in_that_eV": 1.68, "film's_bonds_changed": {"broken": {"Ge–Se": 1, "Se–Se": 1}, "made": {"Ge–Se": 2, "Se–Se": 1}}, "neighbours_Å": "Se 2.64, Se 2.84, Se 3.03", "guest's_Bader_charge_e": 0.96, "cell's_moment_μB": 0, "atoms_within_3.6_Å_of_the_guest_xyz": "Se 0.21 0.61 -2.56; Se -0.75 -2.74 -0.02; Se -2.92 0.22 0.78; Se 1.18 -1.80 2.78"}}}}, "charges_with_no_value": {"+1": "In r²SCAN much of the spin lies in the film, away from the guest, in most or all of the cells.", "+3": "In r²SCAN a hole lies in the film, or in a new bond between its anions, in most or all of the cells."}, "doubts": ["Some of these results are doubtful; see the notes after them."], "notes_on_the_results": {"doubts": ["No lower charge than the stablest was tried.", "At charge 0 in cell 1, the guest binds to or undoes a flaw of the cell's own (Se with 3 bonds), which may hold some of the charge, and may be rarer in a real film.", "At charge 0 in cell 1, the film ends 0.15 eV lower in r²SCAN once the guest is taken out again, and that gain isn't counted.", "At charge 0 in cell 3, the guest binds to or undoes a flaw of the cell's own (Se with 1 bonds, Se with 3 bonds), which may hold some of the charge, and may be rarer in a real film.", "At charge 0 in cell 3, the film ends 0.09 eV lower in r²SCAN once the guest is taken out again, and that gain isn't counted.", "At charge +2 in cell 1, the guest binds to or undoes a flaw of the cell's own (Ge with 2 bonds), which may hold some of the charge, and may be rarer in a real film.", "At charge +2 in cell 3, the guest binds to or undoes a flaw of the cell's own (Se with 1 bonds), which may hold some of the charge, and may be rarer in a real film.", "At charge +4 in cell 1, the guest binds to or undoes a flaw of the cell's own (Ge with 2 bonds, Se with 3 bonds), which may hold some of the charge, and may be rarer in a real film.", "At charge +4 in cell 2, the guest binds to or undoes a flaw of the cell's own (Ge with 3 bonds), which may hold some of the charge, and may be rarer in a real film.", "At charge +4 in cell 3, the guest binds to or undoes a flaw of the cell's own (Ge with 3 bonds, Se with 1 bonds), which may hold some of the charge, and may be rarer in a real film."]}, "run_times": ["the guest's starting places, by geometry alone, 3 runs: 8 to 11 s each on 4 vCPUs (AMD EPYC 9755).", "relaxations with a learned potential, and not DFT, 30 runs (103 atoms): 2 to 18 s each on one shared H100.", "relaxations at each charge, in r²SCAN at the searches' cutoff, in our DFT code, 3 runs (103 atoms): 144 to 169 s each on one H100.", "single points in r²SCAN, then r²SCAN+rVV10, then PBEsol, with the search for lower states, in our DFT code, 12 runs (102 to 103 atoms): 239 to 589 s each on 8 vCPUs (AMD EPYC, AMD EPYC 9755).", "single points in HSE06, then DD-PBE0, with the search for lower states, in our DFT code, 3 runs (102 atoms): 45 to 49 s each on one H200.", "single points in HSE06, then DD-PBE0, with the search for lower states, in our DFT code, 9 runs (103 atoms): 49 to 51 s each on one H100.", "relaxations of the film with the guest taken out, in r²SCAN at the searches' cutoff, in our DFT code, 3 runs (102 atoms): 822 to 1,099 s each on 4 vCPUs (AMD EPYC 9755).", "single points in r²SCAN, with the search for lower states, in our DFT code, 2 runs (102 atoms): 361 to 445 s each on 8 vCPUs (AMD EPYC 9755).", "relaxations at each charge, in r²SCAN at the searches' cutoff, in our DFT code (103 atoms): 1,335 s on 4 vCPUs (AMD EPYC 9755).", "the free atom in r²SCAN, in our DFT code (1 atoms): 185 s on 8 vCPUs (AMD EPYC).", "the free atom in r²SCAN+rVV10, in our DFT code (1 atoms): 380 s on 8 vCPUs (AMD EPYC).", "the free atom in PBEsol, in our DFT code (1 atoms): 100 s on 8 vCPUs (AMD EPYC).", "the free atom in HSE06, in our DFT code (1 atoms): 107 s on 8 vCPUs (AMD EPYC).", "the free atom in DD-PBE0, in our DFT code (1 atoms): 157 s on 8 vCPUs (Intel Xeon).", "the guest's own crystal, relaxed in r²SCAN, in our DFT code (4 atoms): 27 s on 8 vCPUs (AMD EPYC).", "the guest's own crystal, relaxed in r²SCAN+rVV10, in our DFT code (4 atoms): 42 s on 8 vCPUs (AMD EPYC).", "the guest's own crystal, relaxed in PBEsol, in our DFT code (4 atoms): 17 s on 8 vCPUs (AMD EPYC)."]}